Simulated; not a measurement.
{"formula": "CsBePuS3", "space_group": "P2_1/m", "property": "effective masses", "method": {"name": "r²SCAN+rVV10 without spin–orbit coupling or phonons, as the bare bands' conductivity masses, averaged over each edge's carriers at 300 K", "program": "The DFT code and BoltzTraP2 26.3.1"}, "notes": ["A carrier's mass is the harmonic mean over directions.", "The distance to the next band is the least at one k-point, among the states within 0.1 eV of the edge.", "A density-of-states mass is that of one band with both spins which would hold as many carriers.", "The moments are held in their order, which a real crystal may have lost at 300 K. Another order, even of nearly the same energy, can halve or double a heavy mass.", "Values are capped at 50 mₑ. A heavier mass is only rough, and the interpolation's noise can make it far too light.", "In reality an actinide's 5f bands are much changed by spin–orbit coupling and by correlation, which are left out, so the figures for any edge that is made of them are only a rough guide.", "Coordinates of k are in the reciprocal axes of the conventional cell.", "The remaining notes are on the crystal's structure and ground state.", "A partly filled 5f shell has several states in r²SCAN, and a calculation can end in one that is up to 0.1 eV per atom above the lowest, with another gap and another ranking of the magnetic orders.", "r²SCAN puts the filled 5f levels of plutonium too high and the empty ones too low, so the real gap may be much wider than r²SCAN's.", "With spin–orbit coupling a gap in r²SCAN+rVV10 is usually too narrow, so it needn't be nearer the real one than the gap without.", "r²SCAN+rVV10 can choose the wrong magnetic order, or give one to a crystal that really has none."], "caution": "Some of these results are doubtful; see the notes after them.", "structure": {"cell": {"a": 9.35, "b": 3.936, "c": 9.59, "beta": 110.1}, "sites": [["Cs", "2e", 0.2404, 0.25, 0.2051], ["Be", "2e", 0.6073, 0.25, 0.0719], ["Pu", "2e", 0.152, 0.25, 0.6686], ["S", "2e", 0.4666, 0.25, 0.8483], ["S", "2e", 0.8384, 0.25, 0.1219], ["S", "2e", 0.8392, 0.25, 0.5297]], "relaxed_in": "r²SCAN+rVV10", "starting_structure": "a calculated one from the Alexandria database"}, "values": {"electron_mass_mₑ": 19, "electron_masses_by_direction_mₑ": {"along b": 7.1, "at 7° from the normal to the bc plane": "over 50", "at 7° from c": "over 50"}, "electron_density_of_states_mass_mₑ": 14, "effective_density_of_conduction_states_at_300_K_per_cm3": 1.3e+21, "conduction_bottom_at": "near k = (0.5, 0.36, −0.02)", "distance_to_the_next_conduction_band_of_its_spin_eV": 0.0, "distance_to_the_conduction_bottom_of_the_other_spin_eV": 1.04, "hole_mass_mₑ": 5.8, "hole_masses_by_direction_mₑ": {"along b": 2.0, "along [101]": "over 50", "at 2° from [10−1]": "over 50"}, "hole_density_of_states_mass_mₑ": 6.5, "effective_density_of_valence_states_at_300_K_per_cm3": 4.1e+20, "valence_top_at": "zone-boundary point k = (0.5, 0, 0)", "distance_to_the_next_valence_band_of_its_spin_eV": 0.0, "distance_to_the_valence_top_of_the_other_spin_eV": 1.81}, "ground_state": {"method": "r²SCAN+rVV10", "program": "dft", "energy_above_hull_meV_per_atom": 60, "magnetic_order": "ferromagnetic", "kind_of_order_is_decided_in_this_method": false}, "notes_on_the_results": {"notes": ["Electrons, whose edge lies at a point near k = (0.5, 0.36, −0.02): 7.13 mₑ along b, 90 at 7° from the normal to the bc plane and 240 at 7° from c, with a harmonic mean of 19.3. Their density-of-states mass, that of one band with both spins which would hold as many carriers as all their valleys do, is 14.0 mₑ. At the edge's own wavevector, the next band of its spin lies 0.05 eV higher. Among the states within 0.1 eV of the edge, that vertical distance falls to zero. The other spin's edge lies about 1.04 eV higher.", "Holes, whose edge lies at the zone-boundary point k = (0.5, 0, 0): 2.02 mₑ along b, 53 along [101] and 1700 at 2° from [10−1], with a harmonic mean of 5.83. Their density-of-states mass, that of one band with both spins which would hold as many carriers as all their valleys do, is 6.46 mₑ. At the edge's own wavevector, the next band of its spin lies 0.16 eV lower. Among the states within 0.1 eV of the edge, that vertical distance falls to zero. The other spin's edge lies about 1.81 eV lower.", "HSE06 puts the conduction bottom at Γ, so the electrons' masses may differ from these.", "HSE06 puts the valence top at Γ, so the holes' masses may differ from these.", "The gap of these bands, 0.69 eV, is well under HSE06's, 2.30, so their edges may be other states than the real ones, or have other shapes.", "The remaining notes are on the crystal's structure and ground state.", "The ground state's moments on plutonium are the spins alone, without the orbital moments that spin–orbit coupling brings. The real moments on plutonium, and their order, may be quite different, or they may vanish.", "The magnetic order is undecided, since the lowest states are too close to rank with confidence."], "on_the_method": {"known_error": "We have no test on magnets or on bands as narrow as its electrons' and holes', whose masses depend strongly on the functional, and whose real carriers often hop as small polarons."}}, "run_times": {"this_property": ["r²SCAN+rVV10 single point with band energies, 6 runs (12 atoms, 120 k-points, spin-polarised): from 58 s (bands at 1 k-point) to 3.5 min (bands at 320 k-points) on 16 vCPUs (Intel Xeon), summing to 11 min.", "BoltzTraP2, band interpolation and Boltzmann transport (12 atoms, 10 bands, 558 irreducible k-points): 6 s on 4 vCPUs (Intel Xeon).", "Together these used 3.1 vCPU-hours."]}}